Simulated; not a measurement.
{"step": "O2* → 2 O*", "covered_by": "dmbd*, 2 in the cell, or 1.3 a nm²", "abbreviations": {"dmbd": "2,3-dimethylbutadiene, C6H10"}, "face": "Ru(0001)", "about": "Part of a network of reactions for the thermal atomic layer deposition of Ru on itself. The slab was cut from the crystal at rev-vdW-DF2's lattice (a = 2.711, c = 4.276 Å), and is 6.4 Å thick, with its lowest 50% of atoms held. In rev-vdW-DF2's tests of this slab with Cl, CO and an adatom, a finer k-mesh than the energies' moved an energy of adsorption by up to 0.01 eV (0.5%), a wider cell (where the site was the same) by 0.01 eV (0.6%), and more held layers by 0.07 eV (3.3%), where the percentages are of those energies' mean size.", "method": "Plane-wave PAW DFT in our DFT code. rev-vdW-DF2 made the structures and vibrations, from starts that learned potentials proposed, and r²SCAN+rVV10, optB88-vdW and RPBE are single points on those structures. optB88-vdW is close kin to rev-vdW-DF2, so their agreement shows little. RPBE has no dispersion, so it binds large fragments too weakly, to the slab and to each other. A star marks what is adsorbed. Energies are electronic, with no zero-point energy unless they say so. PET-MAD ran with D3 dispersion. The slab is Ru100, with its lowest 50 atoms held, in a cell of 1.59 nm² by 25 Å, with a dipole correction. Its k-mesh is 2×2 shifted for structures and 3×3 shifted for energies, which are extrapolated from a Gaussian smearing of 0.2 eV. Each energy had a search for lower electronic states. rev-vdW-DF2's also tested for a magnet, and the other methods have spin only where it found one. In a bond or a structure the slab's atoms are marked (s) and the layer's (l), and z is from the slab's highest atom under the layer alone. Atoms count as bonded within 1.22 times the sum of their covalent radii plus 0.1 Å, and hollows of different stacking aren't told apart. Wavenumbers are with the slab held still, so by the reduced mass the stretch of a bond to one of its atoms is too low, by up to about half where that atom is much the lighter. The layer is held still too, so the stretch of a heavy atom's bond to one of its light atoms can be several times too low. The layer's copies are spectators, and whatever the equation names is added to them. Every structure has that same count, which stay whole on the slab but are arranged anew, and its energy is taken against the layer alone, as its own search arranged it, which needn't be the lowest way. What is added can squeeze the spectators into the rest of a small cell, which can cost more than on a wide face at this coverage. Only a metal atom that is added, bare or in a complex, may bond to spectators, and not if one of its ligands is their like. Any other bond to one counts as another species, and so as another step. Whether such a layer would form, or last at a process's temperature, isn't tested here. Each reactant and product is at its lowest found, in a cell of its own with the whole layer. But O2* was sought by landing the free molecule, so a lower form may lie behind a barrier. A path may pass through such a form, and the values still count from the given one.", "the_layer_alone_in_rev-vdW-DF2": {"copies_by_their_bonds": {"C to 1 Ru (×2); C to 2 Ru; C to 3 Ru; H to 1 Ru (×2)": 1, "C to 1 Ru (×3); C to 3 Ru": 1}}, "search": "The learned potential PET-MAD began 18 scans and 40 guesses with the bonds half made, tried tops in 112 further arrangements of the spectators, and refined the lowest. DFT tried 4 of its lowest paths, and a lower one may exist. Moves between sites, of the spectators too, are taken to be faster than the step.", "known_errors": ["Against 15 barriers of small molecules on Ru, Rh, Ir and NiAl, derived from measurements (three are those of functionals that match molecular beams, one of them RPBE), the mean absolute error was 0.41 eV (46% of the mean size) in rev-vdW-DF2, 0.50 (55%) in r²SCAN+rVV10, 0.35 (39%) in optB88-vdW and 0.16 (18%) in RPBE. On average rev-vdW-DF2 put the 7 from the gas 0.56 eV (77%) too low, the 5 splittings on the surface 0.29 eV (31%) too low and the 3 recombinations 0.28 eV (22%) too high. In rev-vdW-DF2, 29 differences between them of over 0.2 eV (0.87 on average) were 58% off, and 86% had the right sign. So rev-vdW-DF2 missed our pass mark (0.2 eV and 25%, with differences under 50% off and 85% right in sign). RPBE met it. Trends between faces are barely tested. No measured case had a halogen, a precursor or a large ligand, or was on Mo or a silicide.", "That check is of clean faces. Among spectators only two values were checked, water's binding among O on Ru and CO's barrier to burning among O on Rh (with 0.44 of a layer, against the measured 0.5), and the mean absolute error was 0.18 eV (20% of the mean size) in rev-vdW-DF2, 0.33 (37%) in r²SCAN+rVV10, 0.18 (21%) in optB88-vdW and 0.27 (30%) in RPBE. These are too few for a pass.", "A lower arrangement may exist. A fragment that is no step's reactant has seldom had such a start.", "Of 161 random states and tops on covered faces, a search twice as long from another seed found one lower by over 0.1 eV for 29 (18%), by 1.12 eV at most, and only a higher one for 25. It found one for 1 of the 2 that had none.", "In 14 random cases with no spin in the narrower cells, VASP's r²SCAN+rVV10 gave the saddles' heights over their two ends within 0.008 eV of this program's on average (1.0% of their mean size), and 0.04 eV at worst."], "outcome": "The top is a saddle that was converged on DFT's forces, with a negative curvature along its mode. DFT relaxations from its two sides gave the structures before and after it. Those could stop at 0.05 eV/Å, so either may be a shelf and no true minimum.", "top_above_the_reactants_eV": {"covered": {"rev-vdW-DF2": 0.03, "r²SCAN+rVV10": 0.07, "optB88-vdW": 0.01, "RPBE": 0.03, "range": "0.06 eV, of values near zero (0.06 eV without RPBE)"}}, "top_above_the_free_molecule_eV": {"covered": {"rev-vdW-DF2": -2.29, "r²SCAN+rVV10": -2.19, "optB88-vdW": -2.36, "RPBE": -1.49, "range": "0.87 eV, 42% of their mean size (0.17 eV without RPBE)", "signs": "agree"}}, "top_above_the_products_eV": {"covered": {"rev-vdW-DF2": 3.95, "r²SCAN+rVV10": 4.32, "optB88-vdW": 3.92, "RPBE": 3.73, "range": "0.59 eV, 15% of their mean size (0.40 eV without RPBE)"}}, "reaction_energy_eV": {"covered": {"rev-vdW-DF2": -3.92, "r²SCAN+rVV10": -4.25, "optB88-vdW": -3.91, "RPBE": -3.7, "range": "0.55 eV, 14% of their mean size (0.34 eV without RPBE)", "signs": "agree"}}, "rates": {"about": "By transition-state theory, at kT/h over the highest in free energy of the top and the two sides, with no tunnelling, diffusion or count of equivalent paths. Where two fragments meet, a constant is per site, and is to be multiplied by both coverages. The adsorbate's atoms vibrate harmonically on a rigid slab, with imaginary modes and those under 50 cm⁻¹ raised to that, which understates the entropy of what is loosely bound. They leave out the layer's own vibrations and the entropy of its arrangements.", "°C": [200, 300, 400], "forward": {"rev-vdW-DF2_zero_point_change_to_the_top_eV": -0.03, "rev-vdW-DF2_prefactor_over_the_top_at_300_°C_per_s": "9.2e+12", "log10_rate_constant_per_s": {"rev-vdW-DF2": [13.0, 13.0, 13.0], "r²SCAN+rVV10": [12.5, 12.6, 12.7], "optB88-vdW": [13.0, 13.1, 13.1], "RPBE": [12.9, 12.9, 13.0], "range": [0.5, 0.5, 0.4], "range_without_RPBE": [0.5, 0.5, 0.4]}}, "backward": {"rev-vdW-DF2_zero_point_change_to_the_top_eV": -0.06, "rev-vdW-DF2_prefactor_over_the_top_at_300_°C_per_s": "6.7e+13", "log10_rate_constant_per_s": {"rev-vdW-DF2": [-27.7, -20.4, -15.2], "r²SCAN+rVV10": [-31.6, -23.6, -18.0], "optB88-vdW": [-27.5, -20.2, -15.0], "RPBE": [-25.4, -18.5, -13.6], "range": [6.2, 5.1, 4.4], "range_without_RPBE": [4.1, 3.4, 3.0]}}, "from_the_gas": {"about": "Of an ideal gas that is trapped at every collision, and then either leaves or takes this step, on 15 sites a nm². It assumes a free way to where the path begins, which may be a ready hole in the layer, so the real chance may be orders of magnitude lower.", "collisions_per_site_and_s_at_10_Pa": [14000.0, 13000.0, 12000.0], "log10_chance_per_collision_if_the_way_in_is_free": {"rev-vdW-DF2": [0.0, 0.0, 0.0], "r²SCAN+rVV10": [0.0, 0.0, 0.0], "optB88-vdW": [0.0, 0.0, 0.0], "RPBE": [0.0, 0.0, 0.0], "range": [0.0, 0.0, 0.0], "range_without_RPBE": [0.0, 0.0, 0.0]}}}, "in_rev-vdW-DF2": {"apart": {"O2*": "O to 1 Ru (×2)", "O*": "O to 3 Ru"}, "along_the_path": {"before": {"eV_against_the_top_on_the_structures_mesh": -0.03, "parting_O1–O2_Å": 1.44, "bonded": "O to 1 Ru (×2)"}, "top": {"eV_against_the_top_on_the_structures_mesh": 0.0, "parting_O1–O2_Å": 1.56, "bonded": "O to 1 Ru (×2)"}, "after": {"eV_against_the_top_on_the_structures_mesh": -2.24, "parting_O1–O2_Å": 3.04, "bonded": "O to 3 Ru; O to 1 Ru"}}, "at_the_top": {"bonds_to_the_slab_Å": {"O1–Ru(s)": [1.9], "O2–Ru(s)": [1.91]}, "own_bonds_Å": {"O1–O2": 1.56}, "bader_charge_e": -0.95, "bader_charges_e": {"O1": -0.46, "O2": -0.49}, "work_function_eV": {"the_layer_alone": 4.05, "with_it": 4.25}, "wavenumbers_cm-1": "434i 72 147 247 526 535", "to_the_nearest_spectators_Å": ["O2–H(l) 2.39", "O2–H(l) 2.97"], "structure_Å": "O1 0.00 0.00 1.82; O2 0.72 -1.39 1.80; Ru(s) -0.21 0.55 0.01; Ru(s) 1.11 -1.76 -0.03; H(l) 2.62 -2.22 3.00; H(l) 0.12 -4.29 1.85"}}, "notes": ["On the clean face's lowest proposed path DFT found no saddle, as it only falls towards the products, so there is no top to compare.", "Some of the clean face's values are from a cell of another width."], "doubts": ["The barrier to getting through the layer from the gas has no estimate here, and may be what limits this step.", "Some of these results are doubtful; see the notes after them."], "notes_on_the_results": {"doubts": ["In rev-vdW-DF2 4 of 6 starts of O2* didn't stay as they were. The lowest of those became 2 O*, 3.38 eV below the given state, which may be short-lived."]}, "run_times": ["a search for a fragment's layers with the learned potential PET-MAD (212 atoms): 4,407 s on 16 vCPUs (AMD EPYC).", "anneals by molecular dynamics, and relaxations with a learned potential, and not DFT (132 atoms): 113 s on one shared H100.", "relaxations with a learned potential, and not DFT (132 atoms): 1 s on one shared H100.", "rev-vdW-DF2 relaxation of a slab in our DFT code, 4 runs (132 atoms): 158 to 423 s each on 16 vCPUs (AMD EPYC).", "a run of our DFT code that needed more memory (132 atoms): 815 s on 16 vCPUs (AMD EPYC).", "rev-vdW-DF2 single point on a slab in our DFT code, with a search for lower electronic states (132 atoms): 463 s on 32 vCPUs (AMD EPYC).", "a search for a fragment's poses with the learned potential PET-MAD (102 atoms): 189 s on 16 vCPUs (AMD EPYC).", "a search for a step's saddles with the learned potential PET-MAD, 2 runs (102 to 134 atoms): 743 to 1,513 s each on 16 vCPUs (AMD EPYC).", "a search for a fragment's poses among spectators with the learned potential PET-MAD (134 atoms): 508 s on 16 vCPUs (Intel Xeon).", "rev-vdW-DF2 search for a saddle and its ends in our DFT code, with the learned potential PET-MAD choosing the steps (134 atoms): 5,896 s on 16 vCPUs (Intel Xeon).", "r²SCAN+rVV10 single point on a slab in our DFT code, with a search for lower electronic states, 2 runs (132 to 134 atoms): 349 to 782 s each on 16 vCPUs (AMD EPYC, Intel Xeon).", "optB88-vdW single point on a slab in our DFT code, with a search for lower electronic states, 2 runs (132 to 134 atoms): 102 to 284 s each on 16 vCPUs (AMD EPYC, Intel Xeon).", "RPBE single point on a slab in our DFT code, with a search for lower electronic states, 2 runs (132 to 134 atoms): 84 to 103 s each on 16 vCPUs (AMD EPYC).", "rev-vdW-DF2 single point on a slab in our DFT code, with a search for lower electronic states, 2 runs (132 to 134 atoms): 83 to 1,292 s each on 16 vCPUs (AMD EPYC).", "rev-vdW-DF2 force constants of an adsorbate by finite differences in our DFT code (134 atoms): 1,440 s on 16 vCPUs (Intel Xeon)."]}